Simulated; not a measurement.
{"formula": "Sr2Mg12Ag7", "space_group": "P-6", "property": "orbital make-up of the electronic states", "method": {"name": "r²SCAN, with Löwdin's projections of the states", "program": "our DFT code", "known_error": "In our tests on 61 crystals, our DFT code and VASP agreed within 0.05 eV on a centre and 1 point on a share nine times in ten, but another choice of orbitals often changes a share by 10 to 60% of itself, and typically moves a centre by 0.1 eV, or by 0.3 for an early metal's d and 0.7 for a metal's p."}, "notes": ["Our DFT code projects the states on free atoms' orbitals, made orthogonal by Löwdin's method, and our own script averages over energy, so counts and shares are approximate.", "A shell's centre is the mean energy of the middle 80% of its filled states, over all its element's atoms, and its marks are the means around their 10% and 90% points. Its count includes its share of the bonds, so a formally empty shell has one too.", "Energies are from the Fermi level, and states are counted down to −12 eV. A shell may have gaps between its marks, so its centre is a mean and needn't be a level. Weight in a distant band can pull a mark far out, and the centre too.", "Densities of states are of both spins, and are converged to about 5%, except beside narrow peaks and in dips. Those at the Fermi level are averaged over about 0.1 eV, so beside a steep edge they take in its tail.", "The empty d shell of Sr is projected on for the shares, and not for the counts.", "The d shell of Sr is wide enough to take in part of the neighbours' states, so its weight at the Fermi level can be too high."], "caution": "Some of these results are doubtful; see the notes after them.", "structure": {"cell": {"a": 11.096, "c": 4.443}, "sites": [["Sr", "1a", 0, 0, 0], ["Sr", "1d", "1/3", "2/3", 0.5], ["Mg", "3j", 0.1142, 0.3834, 0], ["Mg", "3j", 0.3868, 0.2007, 0], ["Mg", "3k", 0.0403, 0.7512, 0.5], ["Mg", "3k", 0.5494, 0.1249, 0.5], ["Ag", "1e", "2/3", "1/3", 0], ["Ag", "3j", 0.0583, 0.5998, 0], ["Ag", "3k", 0.2524, 0.0324, 0.5]], "relaxed_in": "r²SCAN", "starting_structure": "a calculated one from the Alexandria database"}, "values": {"filled_shells": {"Ag 4d": {"electrons_per_atom": 9.9, "centre_eV": -5.34, "lower_mark_eV": -5.7, "upper_mark_eV": -5.0}}, "states_at_the_fermi_level_per_eV_per_atom": 0.44, "mean_states_per_eV_per_atom_in_ranges_from_the_fermi_level": {"−1.5 to 0 eV": 0.37, "−0.3 to 0 eV": 0.41, "0 to 0.3 eV": 0.47, "0 to 1.5 eV": 0.39}, "shares_at_the_fermi_level_percent": {"Sr 4d": 19, "Ag 4d": 2, "the rest": 79}, "states_at_the_fermi_level_per_eV_per_atom_of_its_element": {"Sr 4d": 0.87, "Ag 4d": 0.028}}, "ground_state": {"method": "r²SCAN", "program": "our DFT code", "energy_above_hull_meV_per_atom": 36, "magnetic_order": "none"}, "notes_on_the_results": {"notes": ["Within 1.5 eV of the Fermi level the density of states, per eV and atom and averaged over about 0.1 eV, is highest (0.47) at +0.15 eV. Within 1.5 eV of the Fermi level it is lowest (0.30) at −0.95 eV.", "The rest of the states lies in shells that aren't named, such as most elements' outer s, or in no orbital, as between the atoms. At the Fermi level it is so large that the named shells are a poor description. Most metals' empty p shells aren't projected on, so their neighbours' counts and shares take in part of that weight."]}, "run_times": {"this_property": ["Our DFT code, r²SCAN single point with density of states, 2 runs (21 atoms, 128 k-points, 735-point k-mesh for the density of states): 71 s to 2.7 min each on 16 vCPUs.", "Of these, the runs added for the analysis of the shells (methods run: r²SCAN) used 43 vCPU-minutes.", "Of these, the runs added for the analysis of the Fermi level (methods run: r²SCAN) used 19 vCPU-minutes.", "A calculation may also rest on runs that weren't added for it."]}}